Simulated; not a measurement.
{"formula": "FeRh2S4", "space_group": "Fd-3m", "property": "Raman spectrum", "method": {"name": "harmonic modes at Γ, from force constants by displacements in r²SCAN", "program": "The DFT code, with our own scripts for the modes and their symmetries", "known_error": "In our tests on 11 magnets with a gap, ten of them with a U, half of 62 measured Raman lines were met within 1.2%, and nine in ten within 3.8%."}, "notes": ["Only a few kinds of bond are examined in naming a mode's motion, so it may also stretch others.", "The magnetic order has less symmetry than the atoms, and the modes are averaged over its domains, so any splitting that it causes is left out.", "Scattering by magnons is left out.", "Wavevectors q are in the reciprocal axes of the conventional cell.", "The remaining notes are on the crystal's structure and ground state.", "r²SCAN's large moments can open a gap in a chalcogenide or pnictide of Fe, Co or Ni that is really a metal, as FeSe is, though a real gap may also be over twice as wide.", "r²SCAN can choose the wrong magnetic order, or give one to a crystal that really has none."], "caution": "The crystal's structure or ground state is in some doubt; see the notes after the results.", "values": {"lines_allowed_by_symmetry": 5, "strongest_line_cm-1": null, "strongest_line_percent_of_area": null, "strongest_line_efficiency_1e-9_per_cm_per_sr": null, "total_efficiency_1e-9_per_cm_per_sr": null, "lines": [{"frequency_cm-1": 144, "symmetry": "T2g", "kinetic_energy_and_motion": "Fe 83%, S 17%"}, {"frequency_cm-1": 285, "symmetry": "Eg", "kinetic_energy_and_motion": "S 100%; stretches Rh–S"}, {"frequency_cm-1": 325, "symmetry": "T2g", "kinetic_energy_and_motion": "S 91%"}, {"frequency_cm-1": 351, "symmetry": "T2g", "kinetic_energy_and_motion": "S 92%; stretches Fe–S and Rh–S"}, {"frequency_cm-1": 364, "symmetry": "A1g", "kinetic_energy_and_motion": "S 100%"}], "optical_modes_by_where_symmetry_allows_them": {"Raman": "A1g + Eg + 3T2g", "infrared": "4T1u", "neither Raman nor infrared": "2A2u + 2Eu + T1g + 2T2u"}}, "structure": {"origin_choice": 2, "cell": {"a": 9.891}, "sites": [["Fe", "8a", 0.125, 0.125, 0.125], ["Rh", "16d", 0.5, 0.5, 0.5], ["S", "32e", 0.2602, 0.2602, 0.2602]], "relaxed_in": "r²SCAN", "starting_structure": "a calculated one from the Materials Project"}, "ground_state": {"method": "r²SCAN", "program": "dft", "energy_above_hull_meV_per_atom": 0, "magnetic_order": "antiferromagnetic", "kind_of_order_is_decided_in_this_method": false}, "notes_on_the_results": {"notes": ["The lines' areas aren't calculated. The DFT code gives a magnet's only in a GGA, and in PBEsol without a U this one has no gap, or almost none.", "Its harmonic spectrum, by frozen waves, has a mode of 147i cm⁻¹ at q = (2/5, 2/5, 2/5). Harmonic force constants are symmetric, but those from this crystal's frozen waves depart from that by up to 2 eV/Å², where under 0.01 is usual. So the waves' forces are unsound, perhaps because the electrons didn't keep one state as the atoms moved, and they don't show whether the crystal would distort. The same may have spoilt the numbers here.", "The remaining notes are on the crystal's structure and ground state.", "Learned potentials relaxed some other structures of this formula and put them higher, and DFT didn't calculate them, so one may still be lower.", "The magnetic order is undecided, since the states that were compared may fill their orbitals differently.", "A distortion to a lower symmetry strains the crystal by up to 0.4% and shifts atoms by up to 0.01 Å, which is averaged out in the structure that is given."]}, "run_times": {"this_property": ["r²SCAN finite-difference Γ-point phonons with their ground state (14 atoms, 192 k-points, spin-polarised): 10 min on 16 vCPUs (AMD EPYC).", "PBEsol single point (14 atoms, 75 k-points, spin-polarised): 12 s on 4 vCPUs (AMD EPYC).", "Together these used 2.8 vCPU-hours."]}}